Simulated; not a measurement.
{"formula": "NaY2SbO6", "space_group": "R3", "property": "relaxed structure and formation energy", "method": {"name": "r²SCAN", "program": "dft", "known_error": "On oxides and halides in our tests, it missed measured formation enthalpies by 0.07 eV per atom and volumes by 1% on average. Its competing phases and elements may have used any of our builds. Put on one zero, their energies agreed within 0.13 meV per atom in nine of ten, but about one magnetic run in fifty ended in another state."}, "notes": ["A learned potential took the relaxation's first steps, and DFT finished it. No distortion of lower symmetry was looked for, except any that an order of spins or orbitals brings, so the crystal may be unstable against one.", "The values with spin–orbit coupling rest on a further run, with no atom moved. All the others leave it out.", "The hull is built from a list of measured and predicted phases of these elements, in the same method. Most of those were relaxed by a learned potential and then loosely by DFT, which in a few left the potential's cell as it was.", "In our tests the cohesive energies of 22 transition metals missed by 0.4 eV per atom on average, and a compound carries its elements' errors in proportion.", "A label such as Y1 counts that element's sites, in the structure's order.", "The formation energy is relative to bcc Na, hcp Y (ferromagnetic in r²SCAN, unlike the real metal; the moments lower that metal by about 40 meV per Y atom), rhombohedral Sb and O₂ molecules.", "Our list of phases has no other structure of this formula, so none was compared.", "The gap in r²SCAN is typically 20 to 30% too narrow, by our tests."], "structure": {"cell": {"a": 5.632, "c": 14.843}, "sites": [["Na", "3a", 0, 0, 0], ["Y", "3a", 0, 0, 0.22], ["Y", "3a", 0, 0, 0.7257], ["Sb", "3a", 0, 0, 0.5181], ["O", "9b", 0.0441, 0.3471, 0.1178], ["O", "9b", 0.063, 0.6716, 0.2729]], "relaxed_in": "r²SCAN", "before_relaxation": {"source": "a calculated one from the Alexandria database", "space_group": "R3", "cell": {"a": 5.696, "c": 15.13}, "sites": [["Na", "3a", 0, 0, 0], ["Y", "3a", 0, 0, 0.2213], ["Y", "3a", 0, 0, 0.7281], ["Sb", "3a", 0, 0, 0.5222], ["O", "9b", 0.0402, 0.3479, 0.1224], ["O", "9b", 0.0671, 0.6784, 0.2769]]}}, "values": {"formation_energy_eV_per_atom": -2.806, "energy_above_hull_meV_per_atom": 63, "cohesive_energy_eV_per_atom": 5.7, "band_gap_eV": 4.09, "gap_is_direct": false, "least_direct_gap_eV": 4.32, "density_g_per_cm3": 5.11, "volume_Å3_per_atom": 13.59, "magnetic_order": "none", "formation_energy_with_spin_orbit_eV_per_atom": -2.802, "band_gap_with_spin_orbit_eV": 4.09, "least_direct_gap_with_spin_orbit_eV": 4.32, "dimensions_of_bonding": 3, "is_polar": true, "nearest_neighbours_Å": {"Sb–O": 1.99, "Y–O": 2.2, "Na–O": 2.27}, "neighbours": {"Na": "6 O (3 at 2.27 and 3 at 2.54 Å) [NaO₆ octahedron, uneven bonds, angles 78 to 105°]", "Y1": "6 O (3 at 2.20 and 3 at 2.39 Å) [YO₆ octahedron, angles 73 to 108°]", "Y2": "6 O (3 at 2.26 and 3 at 2.35 Å) [YO₆ octahedron, angles 69 to 106°]", "Sb": "6 O (3 at 1.99 and 3 at 2.02 Å) [SbO₆ octahedron, angles 83 to 97°]", "O1": "1 Sb at 1.99 Å, 2 Y at 2.26 and 2.39 Å and 1 Na at 2.54 Å", "O2": "1 Sb at 2.02 Å, 2 Y at 2.20 and 2.35 Å and 1 Na at 2.27 Å"}, "shortest_distances_of_other_pairs_Å": {"Y–Sb": 3.08, "Na–Y": 3.27, "Na–Sb": 3.93}, "lowest_mixture_of_other_formulas": [{"formula": "Y3SbO7", "space_group": "Cmcm", "share_of_atoms": 0.733, "formation_energy_eV_per_atom": -3.247, "structure_is_from": "the Materials Project"}, {"formula": "Na3SbO4", "space_group": "P2/c", "share_of_atoms": 0.267, "formation_energy_eV_per_atom": -1.829, "structure_is_from": "the Materials Project"}], "energy_above_that_mixture_meV_per_atom": 63}, "notes_on_the_results": {"notes": ["Through its 6 O, Na shares a face with 1 Y, edges with 3 Y, and corners with 3 Y and 6 Sb. Through its 6 O, Y1 shares a face with 1 Na, edges with 3 Sb, and corners with 3 Na and 6 Y (Y–O–Y 120 to 131°). Through its 6 O, Y2 shares a face with 1 Sb, edges with 3 Na, and corners with 6 Y (Y–O–Y 120 to 131°) and 3 Sb. Through its 6 O, Sb shares a face with 1 Y, edges with 3 Y, and corners with 6 Na and 3 Y.", "No moments survive from a start with parallel spins.", "The band gap is indirect, from a point near k = (0.33, −0.03, 1.44) to Γ. The least direct gap lies at Γ. Here k is in the reciprocal axes of the conventional cell."]}, "run_times": {"relaxation_and_ground_state": ["The learned potential PET-MAD, first guess at the structure, which DFT may not use (10 atoms): 20 s on 4 vCPUs (Intel Xeon).", "r²SCAN single point, 3 runs (10 atoms): from 8 s (50 k-points) to 15 s (7×7×7 k-mesh) on 4 vCPUs (Intel Xeon), summing to 34 s.", "r²SCAN relaxation (10 atoms, 4×4×4 k-mesh, 5 steps): 11 s on 4 vCPUs (Intel Xeon).", "r²SCAN single point with band energies, 2 runs (10 atoms, 4×4×4 k-mesh): 12 s (bands at 89 k-points) and 12 s (bands at 50 k-points) on 4 vCPUs (Intel Xeon).", "r²SCAN+SOC single point with band energies (10 atoms, 50 k-points, bands at 10 k-points): 16 s on 4 vCPUs (Intel Xeon).", "Together these used 7.0 vCPU-minutes."]}}